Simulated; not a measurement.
{"material": "amorphous SiO₂/largely crystalline HfO₂ with an oxide layer of Eu", "family": "dipole layers between amorphous silica and largely crystalline hafnia", "design": {"dopant": "Eu", "codopant": null, "share": 50}, "added_cations_1e14_per_cm2": {"Eu": 7.26}, "method": "Learned potentials made this structure. NEP89 quenched the two films, and PET-MAD relaxed them, and then, with every mass set to 25 u, melted the middle of the stack at 5000 K, held it at 3200 K for 4.5 ps, cooled it to 1400 K in 9 ps and then to 100 K, and relaxed it. r²SCAN in VASP at 420 eV (PAW, Γ point, dipole correction) then relaxed it for up to 12 steps, towards 0.12 eV/Å. Atoms tagged 0 stayed where the potentials put them, and those tagged 2 moved as one body. A threshold shift is the vacuum step of a blank, which is the same stack with a layer of HfO₂, less this stack's. The learned potential is poor for open 4f shells, so it melted Y in place of Eu, and only the DFT relaxation tells the two apart. There Eu is trivalent, with its 4f electrons held in the core, so their levels are left out of the gap. Our DFT code has no PAW file of Eu, Gd or Yb with 4f in the core, so VASP calculated these cells. The undoped ones are our DFT code's.", "check_against_measurements": "This method missed its check: for six elements, differences between mean shifts were 0.32 V off, where 0.25 was allowed and predicting no change gives 0.44. That supports a large change's direction, and not its size. The other quantities are unchecked. No measured shift was compared for Eu.", "limits": "There is no silicon channel, gate metal or fixed charge, and the layer was put at the interface by hand. The potentials have no explicit long-range electrostatics. PET-MAD's energies favour large dipoles more than r²SCAN's do, so it probably exaggerates differences between layers. The slab's free faces can set its gap. The melt's height is fixed by an assumed volume for each oxide, which the added thickness mostly repeats.", "note": "This is one small glass. Its step scatters from glass to glass by 0.6 to 1.2 V, depending on the layer, so only the mean of many is a prediction. A state's shares are of its weight inside VASP's PAW spheres, and another division would give other shares.", "zero_of_the_shifts": "The blank only adds HfO₂ to HfO₂, which should shift nothing, yet its vacuum step lies 0.26 ± 0.05 V from that of the stack with no layer, for an unknown cause. So the zero of these shifts is unsure by about that much, and those from the blank were mostly more negative than the measured ones.", "threshold_shift_of_all_cells_V": {"mean": -0.406, "standard_error": 0.071, "cells": 128, "mean_from_the_stack_with_no_layer": -0.141}, "r2SCAN": {"vacuum_step_hafnia_less_silica_eV": -1.768, "slab_gap_eV": 4.579, "highest_filled_state_shares": {"Si": 0.0, "O": 0.95, "Hf": 0.01, "Eu": 0.04}, "lowest_empty_state_shares": {"Si": 0.0, "O": 0.14, "Hf": 0.86, "Eu": 0.0}, "threshold_shift_V": 0.163, "largest_force_left_eV_per_angstrom": 0.213, "dopants": {"Eu": {"effective_coordination_number": 5.03, "oxygen_bond_angstrom": 2.28, "share_of_its_oxygens_on_Si": 0.68, "share_of_its_oxygens_on_Hf": 0.39}}, "Si_O_Si_bridges": 39, "oxygens_on_one_Si": 18, "O_O_bonds": 0}, "structure_from_the_learned_potentials": {"cell_angstrom": [10.5, 10.5, 29.0], "elements": "Si Si O O Si O O Si O Si Si Si O O O O Si Si O O O O Si O O O O O Si O Si O O O O O Si O Si O Si O O O O O O O O O Si O Si Si Si Si O Si O O O O O Si Si O O O O O O Si O Hf O Hf O O O O O O O O O Hf O Hf Hf O O O O O O Hf Hf O Hf Hf O O O O O O Hf Hf O Hf Hf Hf O O Hf O Hf O O Hf O Hf O O Hf Hf O Hf O O O O O O Hf O O O O Hf O Hf O O O O Eu O O O O Eu Eu O O Eu O O Eu O Eu Eu Eu O", "tags": "01100001000110100010110101011010010101101011100000010111000111101101010122212111112121121221121211112112222111212221222222221211222111221122111111111111111111111111", "positions_angstrom": [[4.136, 7.156, 6.537], [1.428, 0.338, 11.956], [6.116, 4.291, 10.499], [8.192, 3.64, 8.855], [0.783, 10.255, 6.189], [3.46, 0.611, 9.221], [5.888, 6.121, 8.756], [3.942, 8.344, 16.053], [10.328, 5.417, 8.134], [1.398, 2.364, 6.682], [1.23, 7.497, 6.108], [7.625, 2.445, 13.031], [1.204, 9.397, 12.713], [1.045, 3.868, 6.258], [10.481, 2.791, 10.416], [9.166, 0.664, 9.054], [3.33, 0.616, 7.614], [4.938, 7.411, 9.152], [5.752, 8.564, 13.021], [4.761, 0.127, 7.074], [3.874, 2.507, 14.804], [8.33, 5.574, 10.702], [5.347, 4.935, 7.733], [3.041, 0.54, 11.812], [4.253, 4.158, 8.643], [7.195, 8.114, 10.874], [7.31, 9.97, 7.29], [1.142, 6.533, 10.197], [8.499, 7.197, 10.689], [4.71, 5.647, 6.418], [7.71, 4.12, 10.341], [0.608, 2.029, 8.063], [0.932, 1.259, 5.553], [0.819, 0.361, 10.43], [3.703, 7.352, 8.096], [6.259, 3.115, 13.556], [5.804, 9.42, 7.358], [4.746, 2.219, 10.629], [9.018, 7.366, 13.676], [8.168, 1.87, 6.908], [0.021, 1.483, 9.506], [9.794, 10.191, 6.785], [0.809, 1.438, 12.951], [5.36, 10.197, 11.002], [3.532, 4.457, 11.175], [0.265, 6.257, 5.665], [1.03, 7.616, 7.737], [5.348, 8.243, 6.29], [2.071, 10.156, 7.207], [5.714, 8.797, 8.862], [7.937, 3.423, 7.282], [8.116, 3.108, 11.574], [8.584, 0.428, 7.532], [4.623, 3.761, 10.207], [5.753, 8.678, 11.414], [3.19, 5.098, 12.62], [6.418, 3.913, 7.105], [10.377, 4.962, 6.572], [2.784, 7.264, 5.68], [4.677, 7.601, 10.732], [9.39, 7.504, 12.031], [1.675, 4.739, 13.086], [5.714, 4.244, 15.877], [0.256, 6.779, 8.902], [4.155, 0.723, 10.669], [7.687, 6.527, 13.9], [2.973, 2.084, 6.984], [9.378, 7.566, 9.385], [0.846, 8.879, 5.338], [5.391, 0.35, 15.987], [8.918, 4.305, 6.327], [5.08, 3.509, 14.589], [3.547, 0.538, 23.598], [10.167, 7.535, 22.135], [6.033, 2.286, 21.835], [8.497, 5.879, 19.526], [6.031, 5.785, 21.842], [4.769, 7.535, 19.951], [6.852, 9.35, 18.033], [7.598, 2.743, 17.541], [2.199, 7.39, 19.814], [9.751, 9.299, 18.041], [0.782, 9.284, 21.842], [7.453, 0.786, 19.44], [0.78, 5.786, 21.848], [0.682, 7.62, 18.4], [0.548, 0.716, 16.163], [2.254, 2.286, 23.227], [6.62, 0.849, 17.458], [8.796, 4.034, 23.603], [8.756, 2.291, 21.639], [7.368, 7.581, 19.723], [9.952, 0.559, 20.006], [3.509, 2.293, 21.643], [4.34, 0.429, 19.949], [10.167, 4.036, 22.132], [3.637, 2.317, 19.483], [2.246, 3.919, 19.487], [0.636, 4.235, 18.264], [8.562, 2.476, 19.536], [6.032, 9.285, 21.839], [8.052, 0.614, 16.09], [9.926, 4.117, 20.005], [3.508, 9.284, 21.646], [3.545, 4.035, 23.601], [8.754, 5.784, 21.646], [2.253, 5.784, 23.231], [3.426, 9.084, 19.583], [8.904, 2.977, 13.932], [8.4, 9.376, 19.518], [2.253, 9.284, 23.23], [0.499, 0.487, 18.212], [8.796, 0.538, 23.593], [8.794, 7.535, 23.605], [7.502, 9.284, 23.227], [4.698, 5.793, 17.993], [10.17, 0.536, 22.126], [6.354, 4.034, 23.652], [3.504, 5.784, 21.645], [7.504, 2.286, 23.223], [3.544, 7.534, 23.6], [4.92, 0.536, 22.128], [6.357, 0.537, 23.652], [1.104, 4.034, 23.658], [3.328, 5.707, 19.447], [7.502, 5.784, 23.23], [4.076, 8.554, 17.69], [6.037, 4.195, 17.964], [1.107, 0.536, 23.653], [1.104, 7.537, 23.662], [6.354, 7.536, 23.655], [2.297, 1.558, 18.179], [1.738, 9.503, 18.642], [1.931, 5.835, 17.841], [4.916, 4.035, 22.127], [8.756, 9.282, 21.644], [9.938, 5.891, 18.12], [9.872, 7.595, 20.028], [0.782, 2.287, 21.839], [4.917, 7.533, 22.129], [4.96, 2.284, 17.903], [5.984, 7.507, 18.176], [7.216, 5.922, 17.811], [4.749, 4.043, 19.907], [8.933, 8.847, 14.349], [10.087, 2.377, 18.148], [1.489, 5.899, 15.543], [4.372, 4.728, 13.699], [0.524, 4.002, 16.25], [0.868, 7.82, 16.402], [3.284, 6.699, 12.717], [3.371, 1.086, 16.21], [9.39, 2.357, 15.977], [7.372, 4.126, 19.647], [0.052, 6.843, 14.056], [6.925, 9.935, 14.551], [5.602, 8.126, 15.803], [3.464, 6.913, 15.457], [0.038, 3.32, 12.413], [2.988, 9.523, 15.456], [1.273, 7.315, 12.119], [5.48, 6.666, 14.147], [0.568, 9.388, 14.97], [7.464, 0.871, 13.064]]}, "structure_after_r2SCAN": {"cell_angstrom": [10.5, 10.5, 29.0], "elements": "Si Si O O Si O O Si O Si Si Si O O O O Si Si O O O O Si O O O O O Si O Si O O O O O Si O Si O Si O O O O O O O O O Si O Si Si Si Si O Si O O O O O Si Si O O O O O O Si O Hf O Hf O O O O O O O O O Hf O Hf Hf O O O O O O Hf Hf O Hf Hf O O O O O O Hf Hf O Hf Hf Hf O O Hf O Hf O O Hf O Hf O O Hf Hf O Hf O O O O O O Hf O O O O Hf O Hf O O O O Eu O O O O Eu Eu O O Eu O O Eu O Eu Eu Eu O", "tags": "01100001000110100010110101011010010101101011100000010111000111101101010122212111112121121221121211112112222111212221222222221211222111221122111111111111111111111111", "positions_angstrom": [[4.136, 7.156, 6.537], [1.435, 0.471, 11.97], [6.12, 4.32, 10.491], [8.192, 3.64, 8.855], [0.783, 10.255, 6.189], [3.46, 0.611, 9.221], [5.888, 6.121, 8.756], [4.1, 8.441, 16.11], [10.328, 5.417, 8.134], [1.398, 2.364, 6.682], [1.23, 7.497, 6.108], [7.723, 2.425, 13.04], [1.198, 9.551, 12.752], [1.045, 3.868, 6.258], [10.435, 2.848, 10.377], [9.166, 0.664, 9.054], [3.33, 0.616, 7.614], [4.938, 7.411, 9.152], [5.852, 8.553, 13.04], [4.761, 0.127, 7.074], [3.89, 2.736, 14.992], [8.358, 5.583, 10.713], [5.347, 4.935, 7.733], [3.056, 0.595, 11.809], [4.253, 4.158, 8.643], [7.207, 8.099, 10.864], [7.31, 9.97, 7.29], [1.128, 6.514, 10.208], [8.532, 7.211, 10.701], [4.71, 5.647, 6.418], [7.712, 4.138, 10.336], [0.608, 2.029, 8.063], [0.932, 1.259, 5.553], [0.824, 0.434, 10.446], [3.703, 7.352, 8.096], [6.335, 2.874, 13.753], [5.804, 9.42, 7.358], [4.757, 2.238, 10.62], [9.141, 7.382, 13.681], [8.168, 1.87, 6.908], [0.0, 1.517, 9.504], [9.794, 10.191, 6.785], [0.865, 1.627, 12.923], [5.357, 10.196, 11.03], [3.549, 4.509, 11.166], [0.265, 6.257, 5.665], [1.03, 7.616, 7.737], [5.348, 8.243, 6.29], [2.071, 10.156, 7.207], [5.714, 8.797, 8.862], [7.937, 3.423, 7.282], [8.075, 3.14, 11.583], [8.584, 0.428, 7.532], [4.629, 3.783, 10.205], [5.78, 8.674, 11.434], [3.324, 5.121, 12.65], [6.418, 3.913, 7.105], [10.377, 4.962, 6.572], [2.784, 7.264, 5.68], [4.679, 7.618, 10.738], [9.438, 7.538, 12.029], [1.844, 4.751, 13.199], [5.837, 4.44, 15.865], [0.256, 6.779, 8.902], [4.172, 0.74, 10.662], [7.898, 6.421, 13.95], [2.973, 2.084, 6.984], [9.386, 7.576, 9.377], [0.846, 8.879, 5.338], [5.492, 0.496, 16.081], [8.918, 4.305, 6.327], [5.189, 3.572, 14.652], [3.672, 0.707, 23.63], [10.292, 7.704, 22.166], [6.158, 2.455, 21.866], [8.638, 6.036, 19.563], [6.156, 5.954, 21.874], [4.904, 7.718, 19.995], [7.005, 9.506, 18.087], [7.718, 2.899, 17.571], [2.344, 7.577, 19.849], [9.897, 9.453, 18.081], [0.907, 9.453, 21.874], [7.618, 0.942, 19.462], [0.904, 5.956, 21.88], [0.833, 7.759, 18.436], [0.726, 0.867, 16.255], [2.379, 2.456, 23.258], [6.761, 0.996, 17.497], [8.92, 4.204, 23.635], [8.881, 2.46, 21.671], [7.516, 7.732, 19.757], [10.088, 0.693, 20.065], [3.634, 2.462, 21.674], [4.479, 0.595, 19.987], [10.292, 4.205, 22.163], [3.79, 2.496, 19.548], [2.409, 4.096, 19.566], [0.798, 4.375, 18.358], [8.687, 2.641, 19.581], [6.157, 9.454, 21.871], [8.181, 0.725, 16.138], [10.051, 4.276, 20.059], [3.632, 9.453, 21.678], [3.67, 4.204, 23.633], [8.878, 5.954, 21.678], [2.378, 5.954, 23.263], [3.556, 9.249, 19.618], [8.972, 3.064, 13.905], [8.547, 9.52, 19.556], [2.378, 9.453, 23.262], [0.625, 0.642, 18.291], [8.92, 0.707, 23.625], [8.919, 7.705, 23.636], [7.627, 9.453, 23.259], [4.858, 5.948, 18.061], [10.295, 0.705, 22.158], [6.479, 4.203, 23.684], [3.629, 5.954, 21.676], [7.629, 2.456, 23.255], [3.669, 7.704, 23.631], [5.045, 0.705, 22.16], [6.482, 0.707, 23.684], [1.229, 4.203, 23.69], [3.474, 5.884, 19.501], [7.627, 5.953, 23.261], [4.229, 8.704, 17.742], [6.178, 4.359, 18.007], [1.232, 0.706, 23.684], [1.229, 7.707, 23.694], [6.479, 7.705, 23.687], [2.385, 1.744, 18.342], [1.909, 9.662, 18.604], [2.071, 5.984, 17.941], [5.041, 4.204, 22.159], [8.881, 9.451, 21.676], [10.089, 6.024, 18.18], [10.013, 7.76, 20.058], [0.907, 2.456, 21.871], [5.042, 7.702, 22.16], [5.102, 2.472, 17.975], [6.136, 7.669, 18.222], [7.362, 6.079, 17.846], [4.89, 4.224, 19.97], [8.984, 8.838, 14.392], [10.211, 2.525, 18.232], [1.664, 5.964, 15.538], [4.62, 4.706, 13.573], [0.724, 4.097, 16.363], [0.98, 7.9, 16.441], [3.402, 6.722, 12.808], [3.391, 1.178, 16.312], [9.525, 2.529, 15.996], [7.504, 4.286, 19.668], [0.2, 6.922, 14.025], [6.993, 10.023, 14.574], [5.77, 8.234, 15.891], [3.66, 6.977, 15.571], [0.081, 3.546, 12.358], [3.144, 9.581, 15.453], [1.434, 7.462, 12.09], [5.682, 6.644, 14.268], [0.614, 9.505, 15.029], [7.709, 0.843, 12.999]]}, "run_times": ["melt and quench of 2 cells with the learned potential PET-MAD, 64 runs (164 atoms): 2,331 to 5,099 s each on 4 vCPUs (AMD EPYC, Intel Xeon).", "r²SCAN relaxation in VASP, 128 runs (164 atoms): 930 to 4,250 s each on 16 vCPUs (AMD EPYC, Intel Xeon).", "HSE06 single point in VASP, 4 runs (164 atoms): 1,273 to 1,551 s each on 16 vCPUs (AMD EPYC)."]}